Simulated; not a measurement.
{"formula": "GeNb2O6", "space_group": "Cc", "property": "point defect", "of": {"defect": "Cl on O's site", "site": ["O", "4a", 0.0599, 0.077, 0.2946]}, "method": {"name": "r²SCAN supercell at one k-point, searched from several starting structures in PBEsol, relaxed in VASP, given its energies by single points in our DFT code, corrected for its size, and set against HSE06's band edges", "program": "VASP 6.6.1 for the supercells' structures, with our DFT code for their energies, our DFT code for the band edges and the permittivity, and pydefect 0.10.1 for the correction", "known_error": "Twenty donors' levels were 0.15 eV from measured ones on average, but the seven deeper than 0.1 eV were 0.4 off and the worst 1.4; formation energies were 0.5 eV off for Schottky and Frenkel pairs, nearly all in halides, and a like calculation of neutral oxygen vacancies was 0.8 eV off. All those tests but the oxygen vacancies' had VASP's energies for the supercells, and not our DFT code's. The cells weren't relaxed again in our DFT code, which would usually change the energies only slightly. A capture's relaxation and emission peak are more sensitive to that."}, "notes": ["Only the nearest neighbours are listed, so longer bonds may be left out. In such a compound of Nb, HSE06's gap may be too wide as well as too narrow, and the levels' depths err with it. The edges' error also passes into the formation energies of charged states, and of those with a shallow or localised carrier.", "The remaining notes are on the crystal's structure and ground state.", "The gap in r²SCAN is typically 20 to 30% too narrow, by our tests."], "caution": "Some of these results are doubtful; see the notes after them.", "values": {"host_band_gap_eV": 2.69, "stable_charges": [1, 0], "further_charges_may_be_stable": true, "transition_levels": [{"charges": "+1/0", "above_valence_band_eV": 2.32, "below_conduction_band_eV": 0.37, "kind": "electron localised at the defect"}], "formation_energy_with_fermi_level_at_valence_band_top_eV": {"+1": -0.61, "0": 1.72}, "formation_energy_with_fermi_level_in_mid_gap_eV": 0.74, "growth_for_these_energies": {"favours_the_defect": "most", "chemical_potentials_from_elements_at_0_K_eV": {"Cl": -1.37, "O": -2.73}, "in_equilibrium_with": ["the phases into which the crystal would decompose, in its place", "elemental Ge", "solid GeO₂ from the Materials Project", "solid GeCl₄ from the Materials Project"]}, "unpaired_electrons": {"+1": 0, "0": 1}, "capture_of_a_carrier": {"charge_before": 0, "captures": "hole", "zero_phonon_line_eV": 2.32, "relaxation_energy_eV": 0.56, "mean_phonon_energy_meV": 77, "huang_rhys_factor": 7.3, "classical_barrier_to_nonradiative_capture_eV": 1.4, "emission_peak_if_radiative_eV": 1.77, "emission_width_at_300_K_eV": 0.51}}, "structure": {"cell": {"a": 16.862, "b": 4.876, "c": 5.574, "beta": 89.99}, "sites": [["Ge", "4a", 0, 0.1895, 0], ["Nb", "4a", 0.1627, 0.2457, 0.3805], ["Nb", "4a", 0.3255, 0.2567, 0.0232], ["O", "4a", 0.0599, 0.077, 0.2946], ["O", "4a", 0.1321, 0.4588, 0.6309], ["O", "4a", 0.2083, 0.0612, 0.0457], ["O", "4a", 0.2713, 0.4371, 0.3423], ["O", "4a", 0.3483, 0.0415, 0.7598], ["O", "4a", 0.4213, 0.4253, 0.0756]], "relaxed_in": "r²SCAN", "starting_structure": "a guess, made by putting other elements into another crystal's structure, and relaxing or resizing it with learned potentials"}, "ground_state": {"method": "r²SCAN", "program": "our DFT code", "energy_above_hull_meV_per_atom": 17, "magnetic_order": "none"}, "notes_on_the_results": {"notes": ["Charges from +1 to −1 were calculated, in a supercell of 72 atoms whose images lie 10.4 Å apart. There, at one mean-value k-point, away from Γ, VASP relaxed twelve defect structures with PBEsol, and then, with r²SCAN, the best at each charge that the defect held. A relaxation stops, often at its first step in the second functional, once it is predicted to gain under 4 meV more in the first or 8 meV in the second, and that gain is counted. One that runs out of steps may have up to 50 meV left. The size correction (after Kumagai and Oba) uses a static permittivity of 20 to 47 by axis. Of three sites it is on the one that is lowest at a charge of +1, by 0.40 and 0.90 eV in PBEsol. Its other charges were started only there, and on another site its levels may differ. Of the six sites that O has, only three were calculated.", "Aligned by the mean electrostatic potential, HSE06's valence-band top lies 0.31 eV below r²SCAN's, and its conduction-band bottom 0.35 eV above r²SCAN's, whose gap is 2.03 eV with the supercell's settings. Unless it is said below, a deep level stays put while those edges move, so its depth changes by that edge's shift.", "The formation energies and levels are from single points in our DFT code with r²SCAN, at the same k-point, on the structures that VASP relaxed: the perfect cell's and the defect's at a charge of +1, and also as the trapped electron distorts it. The elements' energies are our DFT code's too, as the chemical potentials are. The structures, the spins, the orbitals that decide which states count and the relaxation that follows a capture are VASP's. So are r²SCAN's own gap and band edges above, and the energy by which the perfect crystal traps a carrier, which therefore compares only roughly with the energies here.", "At the level (+1/0) the electron is localised on a single Nb (one with 1 Cl and 5 O neighbours). Its energy is taken from the orbital that it fills, in the distorted cell with that orbital empty, since r²SCAN would spread it out, and moves with the conduction-band bottom from r²SCAN to HSE06. It isn't known whether the defect can turn negative, since no starting structure put a second electron into the first one's distortion.", "At a charge of +1, it has 1 Nb at 2.40 Å, 2 Ge at 2.54 to 2.62 Å and 3 O at 2.69 to 2.92 Å, where O had 1 Nb at 1.98 Å, 2 Ge at 2.00 Å and 3 O at 2.73 to 2.81 Å, and 2 Ge atoms have moved 0.6 to 0.7 Å away from the defect's site. At a charge of 0 the defect has the localised electron. 59% of its orbital is on one Nb, with 14% in all on two more Nb nearby. The first Nb's 5 bonds to O, of 1.82 to 2.26 Å, change by between −0.01 and +0.10 Å, and its bond to Cl, of 2.40 Å, hardly changes.", "These energies put the crystal 17 meV per atom above its competing phases of other formulas, which is within the functional's error, so it is taken as level with them, which narrows the chemical potentials' range or fixes them.", "At a charge of 0 the defect can capture a hole from the valence-band top, which frees 2.32 eV. The atoms then move, by 1.7 amu^½ Å in mass-weighted distance, and give 0.56 eV to phonons, so the emission peaks at 1.77 eV. Of that relaxation, 0.26 eV is the correction for the cell's size, mostly for the ions' polarisation beyond it. The motion and its forces are only those within the cell. By the forces that set off that motion, the phonons' mean energy is 77 meV, and so the Huang–Rhys factor is 7.3. That makes the band 0.49 eV wide at half its height in the cold, and 0.51 eV at 300 K. The two states' parabolas cross 1.4 eV up, which is the classical barrier to capture without light. Any error in HSE06's gap passes into these energies. Stiff modes rule the phonons' mean energy, so the Huang–Rhys factor is a lower bound. The hole is taken from its band's edge, though by this method it first traps itself in this crystal, by 0.56 eV, which would lower the zero-phonon line by as much. In our tests in GaN, this method's emission peaks were 0.15 to 0.9 eV too low.", "At a charge of −1 the extra electrons spread widely from each of the search's usual starting structures that settled in PBEsol, whose conduction band lies too low. So four distorted starting structures were relaxed again at a k-point where that band lies 0.09 eV higher. None gave a settled structure with those electrons localised in the gap. A DX centre isn't ruled out.", "By this method an electron also traps itself in the perfect crystal, by 0.19 eV, so no more than the rest of its depth binds it to the defect.", "Cl₂ and O₂ are taken as no richer than at 1000 K and 1 bar, and all else is at 0 K. With the Fermi level less than 0.61 eV above the valence-band top its energy is below zero, so it would form until it had pushed the Fermi level back. The supercell's shape and volume were held, and the strain around this Cl reaches its images, so the formation energies may be too high or too low."]}, "run_times": {"this_property": ["Our DFT code, r²SCAN single point (18 atoms, 36 k-points): 14 s on 4 vCPUs (Intel Xeon).", "Our DFT code, HSE06 single point with band energies (18 atoms, 36 k-points, bands at 2 k-points): 46 s on 16 vCPUs (AMD EPYC).", "Our DFT code, r²SCAN single point with band energies (18 atoms, 100 k-points, bands at 4 k-points): 39 s on 4 vCPUs (Intel Xeon).", "Our DFT code, r²SCAN DFPT Γ-point phonons, permittivity and Born charges with their ground state (18 atoms, 72 k-points, further k-points of its own for the field's response): 89 s on 16 vCPUs (AMD EPYC).", "pydefect, finite-size charge corrections, 15 runs: 1 to 3 s each on 4 vCPUs (AMD EPYC), summing to 30 s.", "Our DFT code, r²SCAN single point, 3 runs (72 atoms, 1 k-point): from 24 s to 47 s (both of those: charged cell) on 4 vCPUs (Intel Xeon), summing to 1.9 min.", "Our DFT code, r²SCAN single point with band energies (18 atoms, 100 k-points, bands at 14 k-points): 27 s on 4 vCPUs (Intel Xeon).", "Its runs, timed or not, include those on the perfect crystal, and any on an element, but not those behind its hull of competing phases."]}}